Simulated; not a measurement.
{"fragment": "H", "formula": "H", "covered_by": "Cl*, 6 in the cell, or 4.8 a nm²", "face": "tetragonal WSi₂(112)", "about": "Part of a network of reactions for the thermal atomic layer deposition of WSi2 on itself. The slab was cut from the crystal at rev-vdW-DF2's lattice (a = 3.226, c = 7.858 Å), and is 8.4 Å thick, with its lowest 57% of atoms held and Si outermost. In rev-vdW-DF2 it had the lowest surface energy of 19 endings of 9 low-index faces that aren't polar, each in its smallest cell, at chemical potentials midway between those of the film's equilibria with its two neighbouring solids. In rev-vdW-DF2's tests of this slab with Cl, CO and an adatom, a finer k-mesh than the energies' moved an energy of adsorption by up to 0.005 eV (0.3%), a wider cell (where the site was the same) by 0.04 eV (2.4%), and more held layers by 0.09 eV (5.5%), where the percentages are of those energies' mean size. Its outer atoms shift off their symmetric places, in patterns that lie within 0.02 eV a cell of one another. The film is taken to be this form of the crystal, though it may grow in another, or be amorphous.", "method": "Plane-wave PAW DFT in our DFT code. rev-vdW-DF2 made the structures and vibrations, from starts that learned potentials proposed, and r²SCAN+rVV10, optB88-vdW and RPBE are single points on those structures. optB88-vdW is close kin to rev-vdW-DF2, so their agreement shows little. RPBE has no dispersion, so it binds large fragments too weakly, to the slab and to each other. A star marks what is adsorbed. Energies are electronic, with no zero-point energy unless they say so. PET-MAD ran with D3 dispersion. The slab is W24Si60, with its lowest 48 atoms held, in a cell of 1.24 nm² by 25 Å, with a dipole correction. Its k-mesh is 2×2 shifted for structures and 3×3 for energies, which are extrapolated from a Gaussian smearing of 0.2 eV. Each energy had a search for lower electronic states. rev-vdW-DF2's also tested for a magnet, and the other methods have spin only where it found one. In a bond or a structure the slab's atoms are marked (s) and the layer's (l), and z is from the slab's highest atom under the layer alone. Atoms count as bonded within 1.22 times the sum of their covalent radii plus 0.1 Å, and hollows of different stacking aren't told apart. Wavenumbers are with the slab held still, so by the reduced mass the stretch of a bond to one of its atoms is too low, by up to about half where that atom is much the lighter. The layer is held still too, so the stretch of a heavy atom's bond to one of its light atoms can be several times too low. The layer's copies are spectators, and whatever the equation names is added to them. Every structure has that same count, which stay whole on the slab but are arranged anew, and its energy is taken against the layer alone, as its own search arranged it, which needn't be the lowest way. What is added can squeeze the spectators into the rest of a small cell, which can cost more than on a wide face at this coverage. Only a metal atom that is added, bare or in a complex, may bond to spectators, and not if one of its ligands is their like. Any other bond to one counts as another species, and so as another step. Whether such a layer would form, or last at a process's temperature, isn't tested here.", "the_layer_alone_in_rev-vdW-DF2": {"copies_by_their_bonds": {"Cl to 1 Si": 6}}, "known_errors": ["Against 9 binding energies of H, O and small molecules on Ru, Rh and Ir, derived from measurements, the mean absolute error was 0.33 eV (29% of the mean size) in rev-vdW-DF2, 0.49 (43%) in r²SCAN+rVV10, 0.33 (29%) in optB88-vdW and 0.29 (25%) in RPBE. In rev-vdW-DF2, all of them were too strong. RPBE's error is mostly that of NH₃ and two alkanes, which it binds too weakly or not at all. In rev-vdW-DF2, 7 differences between them of over 0.2 eV (0.61 on average) were 25% off, and 100% had the right sign. So rev-vdW-DF2 missed our pass mark (0.2 eV and 25%, with differences under 50% off and 85% right in sign). Trends between faces are barely tested. No measured case had a halogen, a precursor or a large ligand, or was on Mo or a compound.", "That check is of clean faces. Among spectators only two values were checked, water's binding among O on Ru and CO's barrier to burning among O on Rh (with 0.44 of a layer, against the measured 0.5), and the mean absolute error was 0.18 eV (20% of the mean size) in rev-vdW-DF2, 0.33 (37%) in r²SCAN+rVV10, 0.18 (21%) in optB88-vdW and 0.27 (30%) in RPBE. These are too few for a pass.", "A lower arrangement may exist. A fragment that is no step's reactant has seldom had such a start.", "Of 161 random states and tops on covered faces, a search twice as long from another seed found one lower by over 0.1 eV for 29 (18%), by 1.12 eV at most, and only a higher one for 25. It found one for 1 of the 2 that had none.", "In 14 random cases with no spin in the narrower cells, VASP's r²SCAN+rVV10 gave the saddles' heights over their two ends within 0.008 eV of this program's on average (1.0% of their mean size), and 0.04 eV at worst."], "search": "The learned potential PET-MAD relaxed 68 starts, and then 32 changes to the lowest. Some were set aside, as it bonded to a spectator (6 starts). Another learned potential relaxed the lowest again. DFT relaxed 5 of the proposed structures.", "reaction": "0.5 H2(g) → H*", "its_energy_eV": {"covered": {"rev-vdW-DF2": -0.26, "r²SCAN+rVV10": -0.34, "optB88-vdW": -0.21, "RPBE": -0.12, "range": "0.22 eV, 95% of their mean size (0.13 eV without RPBE)", "signs": "agree"}, "clean": {"rev-vdW-DF2": -0.57, "r²SCAN+rVV10": -0.68, "optB88-vdW": -0.58, "RPBE": -0.52}}, "rise_from_the_clean_face_eV": {"rev-vdW-DF2": 0.31, "r²SCAN+rVV10": 0.35, "optB88-vdW": 0.37, "RPBE": 0.4, "range": "0.09 eV, 25% of their mean size (0.06 eV without RPBE)", "signs": "agree"}, "in_rev-vdW-DF2": {"bonded": "H to 1 W", "bonded_on_the_clean_face": "H to 1 Si", "bonds_to_the_slab_Å": {"H1–W(s)": [1.74]}, "bader_charge_e": -0.28, "work_function_eV": {"the_layer_alone": 5.74, "with_it": 5.7}, "wavenumbers_cm-1": "419 542 1857", "to_the_nearest_spectators_Å": ["H1–Cl(l) 2.66", "H1–Cl(l) 3.09", "H1–Cl(l) 5.19"], "structure_Å": "H1 0.00 0.00 0.49; W(s) 0.19 0.21 -1.23; Cl(l) -1.47 -1.54 2.08; Cl(l) 1.92 1.82 2.08; Cl(l) -4.59 1.83 2.08"}, "run_times": ["a search for a fragment's layers with the learned potential PET-MAD (102 atoms): 2,910 s on 16 vCPUs (AMD EPYC).", "anneals by molecular dynamics, and relaxations with a learned potential, and not DFT (90 atoms): 103 s on one shared H100.", "relaxations with a learned potential, and not DFT, 2 runs (90 to 91 atoms): 1 to 2 s each on one shared H100.", "rev-vdW-DF2 relaxation of a slab in our DFT code, 7 runs (90 to 91 atoms): 68 to 126 s each on 16 vCPUs (AMD EPYC, Intel Xeon).", "rev-vdW-DF2 single point on a slab in our DFT code, with a search for lower electronic states, 3 runs (90 to 91 atoms): 26 to 297 s each on 16 vCPUs (AMD EPYC).", "a search for a fragment's poses with the learned potential PET-MAD (85 atoms): 98 s on 16 vCPUs (AMD EPYC).", "a search for a fragment's poses among spectators with the learned potential PET-MAD (91 atoms): 292 s on 16 vCPUs (Intel Xeon).", "r²SCAN+rVV10 single point on a slab in our DFT code, with a search for lower electronic states, 2 runs (90 to 91 atoms): 111 to 116 s each on 16 vCPUs (AMD EPYC).", "optB88-vdW single point on a slab in our DFT code, with a search for lower electronic states, 2 runs (90 to 91 atoms): 46 to 68 s each on 16 vCPUs (AMD EPYC, Intel Xeon).", "RPBE single point on a slab in our DFT code, with a search for lower electronic states, 2 runs (90 to 91 atoms): 31 to 36 s each on 16 vCPUs (AMD EPYC).", "rev-vdW-DF2 force constants of an adsorbate by finite differences in our DFT code (91 atoms): 160 s on 16 vCPUs (Intel Xeon)."]}